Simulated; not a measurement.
{"film": "amorphous In–Ga oxide (In:Ga = 3:1)", "defect": "one added H", "method": "Plane-wave PAW DFT in VASP 6.6.1, with the potentials In_d, Ga_d_GW, Zn, O and H, at 450 eV, in a periodic amorphous cell of about 72 metal atoms, made self-consistent at the one k-point (¼, ¼, ¼). Each run begins with a rough one in PBEsol, which in a charged cell gives a BRMIX warning, as it starts from neutral atoms. Every run is a single point at a structure that r²SCAN relaxed in our DFT code, in a cell that a learned potential had quenched. A defect's structure is a minimum from a search about one site. It needn't be the lowest there, nor its charge the stable one. The cell has one defect for about 100 O, and a uniform background cancels any charge. Its O are matched to the perfect film's by the least movement, which also names any vacant site, and a distance from the defect is from the nearest of that site and its H. r²SCAN and LAK are meta-GGAs, and HSE06 is a screened hybrid. A quadrupole coupling, as NMR sees it, is C_Q = eQV_zz/h, where V_zz is the largest principal value in size of the electric field gradient at the nucleus, with the atoms at rest and no spin. η is that tensor's asymmetry, from 0 to 1, and near 1 the sign of C_Q means little. Q is 2.85783 for ²H, −25.58 for ¹⁷O, 772 for ¹¹⁵In, 107 for ⁷¹Ga and 122 for ⁶⁷Zn, in mb (Pyykkö, Mol. Phys. 116, 1328, 2018), the last good to 8%. The cores are frozen, so their polarisation is left out. The atoms described are any H, any hydroxyl's O, the nearest metal to any H on metal and, where electrons are trapped, the nearby metal or pair of metals whose spheres gain most s electrons in r²SCAN. Beside an H, those must also match the metals that hold the electrons in our DFT code. If that leaves no O or no metal, the most changed one is added, which is that within 4 Å whose 1s level the defect moves most, up or down. In, Ga and Zn count as bonded to O within 2.65, 2.35 and 2.5 Å, and to H within 2.45, 2.2 and 2.25, and H to O within 1.3.", "film's_making": "The film is modelled by 8 cubic, periodic and stoichiometric cells of 180 atoms, with no surface and no hydrogen of their own. A learned potential cooled each from a melt, at 10 K/ps from 1,900 to 700 K, at no pressure. r²SCAN relaxed the cells to zero pressure, though a cube keeps a shear stress of about 1 GPa, and aged them: it put a vacancy (neutral, and +2) or a proton at each O, or a hydride beside each metal atom, relaxed, undid that and relaxed again, and kept any form that was over 0.04 eV lower with no O–O or metal–metal bond. A wider search can still find lower ones. A sputtered or ALD film isn't made so, and its structure may differ.", "known_errors": "Against PySCF's r²SCAN with all electrons in 11 small molecules, the gradients at In, Ga and Zn were on average 10 to 12% too small with the usual potentials, and 2 to 4% with semicore ones, which free the next s and p shells. With either they were about 4% too small at O, and 3% too large at H. In four cells of amorphous InGaZnO₄, semicore potentials raised In's by 10%, Ga's by 9% and Zn's by 4%. No value here is corrected for that. In five defects' cells with the usual potentials, a cutoff of 600 eV or four k-points moved an element's in r²SCAN by under 1% on average. No larger cell was tried, and no second code has repeated a film.", "lab_check": "Against seven measured couplings of Zn, Ga and O in crystalline oxides and hydroxides, r²SCAN's median miss was 20%, which misses our bar of 15%, LAK's 20% and HSE06's 18%. r²SCAN's were 20 to 26% too small at three Ga, 43% at the one Zn, and up to 17% too large at three O. With semicore potentials, which we tried afterwards, its median miss was 18%. We found none at In or H, or in a film.", "series": "Quadrupole couplings: added H atoms in amorphous In–Ga oxide (In:Ga = 3:1)", "cell": {"name": "cell 6, site 151", "atoms_with_no_defect": "In54 Ga18 O108", "side_Å": 13.28, "film's_density_g/cm³": 6.51}, "charge": "+1", "hydrogen_is": "a hydroxyl", "atoms_within_4_Å_of_the_defect_or_described_below,_by_their_numbers_in_this_cell,_xyz_in_Å": "H 180: 0.00 0.00 0.00; O 84: -0.28 -0.17 0.92; O 107: -0.90 -0.89 -1.52; Ga 58: -2.14 -0.56 0.15; In 9: 0.71 1.40 2.01; O 174: 1.00 1.49 -1.94; O 151: -2.41 1.33 0.15; In 0: -0.02 -2.78 -1.07; O 119: 2.44 1.64 0.86; Ga 55: 2.54 1.51 -0.91; O 152: -1.81 -2.51 0.31; In 2: 0.56 -0.24 -3.14; O 144: 1.22 -0.39 3.21; O 106: 1.00 -3.26 0.69; O 117: 0.12 3.50 1.19; In 35: 2.21 -2.01 2.24; O 173: 3.39 0.04 -1.58; In 46: -0.97 -3.05 2.11; O 156: -3.48 -0.49 1.61; O 83: 1.29 -2.39 -2.81; O 100: -0.82 2.14 3.27", "nuclei": [{"nucleus": "²H of atom 180", "is": "a hydroxyl's H", "neighbours_(and_how_many_O_each_metal_has)": "nearest O at 0.973 and 1.98 Å; its O has Ga at 2.05 Å (6 O), In at 2.15 Å (6 O)", "C_Q_MHz": {"r²SCAN": 0.274, "LAK": 0.274, "HSE06": 0.276}, "η": {"r²SCAN": 0.07, "LAK": 0.07, "HSE06": 0.07}}, {"nucleus": "¹⁷O of atom 84", "is": "a hydroxyl's O", "neighbours_(and_how_many_O_each_metal_has)": "Ga at 2.05 Å (6 O), In at 2.15 Å (6 O); H at 0.973 Å", "from_the_defect_Å": 0.97, "in_the_perfect_film": "Ga at 1.90 Å (6 O), In at 2.15 Å (5 O), In at 2.29 Å (6 O)", "moved_from_there_Å": 0.73, "in_the_perfect_film_in_r²SCAN": {"C_Q_MHz": 4.72, "η": 0.69}, "C_Q_MHz": {"r²SCAN": 5.95, "LAK": -6.07, "HSE06": 6.09}, "η": {"r²SCAN": 0.94, "LAK": 0.92, "HSE06": 0.88}}, {"nucleus": "⁷¹Ga of atom 58", "is": "the most changed metal within 4 Å", "neighbours": "O at 1.90, 1.98, 1.99, 2.03, 2.05 and 2.11 Å; nearest metal In at 3.04 Å", "from_the_defect_Å": 2.22, "in_the_perfect_film": "O at 1.90, 1.91, 2.04, 2.06, 2.08 and 2.16 Å; nearest metal In at 3.07 Å", "moved_from_there_Å": 0.15, "in_the_perfect_film_in_r²SCAN": {"C_Q_MHz": 12.7, "η": 0.7}, "C_Q_MHz": {"r²SCAN": -15.8, "LAK": -16.0, "HSE06": -16.3}, "η": {"r²SCAN": 0.81, "LAK": 0.79, "HSE06": 0.8}}], "other_atoms_within_4_Å": {"columns": "the atom (and its neighbours), its distance from the defect in Å, C_Q in MHz in the perfect film in r²SCAN, the same here in r²SCAN, LAK and HSE06, and η here in r²SCAN", "rows": ["O 107 (In3Ga) 1.98 -2.55 -2.60 -2.51 -2.68 0.75", "In 9 (6 O, was 5 O) 2.55 171 156 155 163 0.52", "O 174 (In2Ga) 2.65 4.61 4.36 4.05 4.57 0.34", "O 151 (In2Ga) 2.75 4.81 5.06 4.74 5.26 0.06", "In 0 (5 O) 2.98 152 191 187 202 0.35", "O 119 (In2Ga) 3.06 5.91 5.39 4.98 5.62 0.35", "Ga 55 (4 O) 3.10 20.8 20.5 20.5 21.2 0.96", "O 152 (In3Ga) 3.12 1.80 -2.00 -1.81 -2.14 0.74", "In 2 (6 O) 3.20 217 185 183 194 0.47", "O 144 (In4) 3.46 -1.95 1.80 -1.68 1.86 0.89", "O 106 (In4) 3.48 -2.39 -2.01 -1.80 -2.20 0.78", "O 117 (InGa2, was Ga2) 3.70 -4.08 4.50 4.24 4.70 0.70", "In 35 (6 O) 3.74 229 211 208 222 0.51", "O 173 (InGa2) 3.74 4.66 4.70 4.29 4.95 0.82", "In 46 (5 O, was 6 O) 3.83 -174 211 209 221 0.80", "O 156 (In2Ga2) 3.87 -2.13 -2.25 -2.12 -2.34 0.88", "O 83 (In4) 3.91 -3.04 -3.06 -2.93 -3.19 0.35", "O 100 (In2Ga2) 3.99 2.94 2.68 2.66 2.69 0.58"]}, "run_times": ["r²SCAN ground state, with core levels and field gradients, in VASP, 2 runs (180 to 181 atoms): 651 to 853 s each on 16 vCPUs (AMD EPYC).", "LAK ground state, with core levels and field gradients, in VASP (181 atoms): 660 s on 16 vCPUs (AMD EPYC).", "HSE06 ground state, with core levels and field gradients, in VASP (181 atoms): 4,371 s on 16 vCPUs (AMD EPYC)."]}